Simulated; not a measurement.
{"material": "Fm-3m InTe(111) on P-3m1 TiTe₂(0001)", "family": "joints between two conductors", "design": {"substrate": "TiTe2", "film": "InTe", "fit": 1}, "method": "One abrupt interface between two stoichiometric slabs in vacuum, at 0 K, with the film strained to the substrate. Each crystal was relaxed beforehand in r²SCAN+rVV10 in VASP. The learned potential PET-MAD ranked its faces and endings, and with D3 chose the arrangement, and but for a ferromagnet set the film's thinning and inner displacements and each slab's far face, which DFT holds as they are. r²SCAN+rVV10 in our DFT code (PAW, 480 eV, dipole correction) relaxed up to 6 Å on each side of the interface, and the same atoms of each slab alone, for up to three pairs of endings. The values are those of the pair with the highest work of separation less what its two cuts cost in the potential.", "check_against_measurements": {"summary": "The works were compared with published values for 30 pairs. The 6 pairs of solid elements, whose values rest on estimated surface energies, were 0.27 J/m² off (root mean square), but the 24 of a metal on a carbide, nitride or boride, mostly measured as liquid drops and then raised by 28% (the median by which the solid metals' calculated surface energies exceed their liquids' measured surface tensions), were 1.3 J/m² too high on average, and their differences hardly beat predicting none (1.15 against 1.26 J/m²). The work functions of 41 faces, nearly all of elements, were 0.31 eV off, and 0.11 eV too low on average. Works between other compounds, and the distance, are unchecked. About a fifth of the library was added after this comparison: most of its magnets, ordered alloys and semimetals, every crystal of over 24 atoms, and those with Pr, Nd or a noble gas.", "properties": {"work of separation": {"bar": "missed, with an error in a change of 1.18 J/m², against a bar of 0.45 and 1.44 for predicting no change", "least_change_taken_as_resolved": "1.45 J/m²"}, "contact potential": {"bar": "missed, with an error in a change of 0.41 eV, against a bar of 0.30 and 0.82 for predicting no change", "least_change_taken_as_resolved": "0.45 eV"}}}, "known_limit": "Where a line on other endings gives only their values, their warnings weren't printed. Such an ending may have a field, charge in its bands, next to no gap or rearranged atoms, as about half of those in a test of junctions did.", "warnings": ["Nothing tests whether the two crystals would react, or whether this interface could be grown. Other faces, endings or oxygen contents can give very different values."], "substrate": {"formula": "TiTe2", "space_group": "P-3m1", "lattice_lengths_A": [3.782, 3.782, 6.66], "face": "(0001)", "cells_in_the_ending": 1, "outer_planes_before_relaxing": "Te, Ti at 1.7 Å", "bare_work_function_eV": 5.02}, "film": {"formula": "InTe", "space_group": "Fm-3m", "lattice_lengths_A": [6.197, 6.197, 6.197], "face": "(111)", "cells_in_the_ending": 1, "outer_planes_before_relaxing": "In, Te at 1.8 Å", "bare_work_function_eV": 4.12}, "fit": "3 cells of InTe(111) on 4 of TiTe₂(0001), with [11-2] along [11-20], in 49.6 Å² and 48 atoms; the film is strained by −0.3% and −0.3% in the plane and +0.5% along its normal", "values": {"work_of_separation_J_per_m2": 0.44, "shortest_distance_across_A": 3.0, "contact_potential_eV": -0.9}, "standard_errors": {}, "definitions": {"work_of_separation_J_per_m2": "The energy to part the interface into two relaxed slabs, with the film still strained.", "shortest_distance_across_A": "The shortest distance between an atom of the substrate and one of the film.", "contact_potential_eV": "The film's work function less the substrate's, on the bare faces that join."}, "search": ["the learned potential PET-MAD, with D3's dispersion, relaxed 32 placings of 2 pairs of endings, and has a work of separation of 0.53 J/m² for this one", "TiTe₂ ends, before relaxing and in one cell of its face, in Te, Ti at 1.7 Å", "InTe ends, before relaxing and in one cell of its face, in In, Te at 1.8 Å"], "other_endings": ["in the same DFT with InTe ending in Te, In at 1.8 Å, which ranks 0.20 J/m² behind: contact potential −0.03 eV and work of separation 0.25 J/m²"], "bonding": "shortest distance across 3.00 Å (In–Te, the film's atom first); contacts within 1.17 times their covalent radii and 0.7 Å of both atoms' shortest: In–Te 2.0 per nm² at 3.00 Å", "structure": {"cell_A": [[7.565, 0.0, 0.0], [-3.782, 6.551, 0.0], [0.0, 0.0, 38.4]], "symbols": "Te Ti Te Te Ti Te Te Ti Te Te Ti Te Te Ti Te Te Ti Te Te Ti Te Te Ti Te Te In Te In Te In Te In Te In Te In Te In Te In Te In Te In Te In Te In", "substrate_atoms": 24, "positions_from_the_learned_potential_A": [[1.88, 1.09, 6.71], [3.77, 6.54, 8.42], [-0.01, 2.18, 10.13], [1.9, 1.09, 13.3], [3.78, 6.55, 14.93], [-0.02, 2.17, 16.72], [-0.01, 4.36, 6.71], [5.66, 3.26, 8.42], [-1.9, 5.46, 10.13], [-0.01, 4.36, 13.28], [-1.87, 3.29, 15.0], [-1.91, 5.47, 16.72], [5.67, 1.09, 6.71], [-0.01, 6.54, 8.42], [3.77, 2.18, 10.13], [5.66, 1.1, 13.3], [-0.0, 6.51, 15.0], [3.78, 2.18, 16.63], [3.78, 4.36, 6.71], [1.88, 3.26, 8.42], [1.88, 5.46, 10.13], [3.77, 4.35, 13.3], [1.85, 3.29, 15.0], [1.9, 5.46, 16.72], [1.24, 2.16, 31.69], [3.76, 2.16, 30.3], [-1.27, 6.55, 28.21], [1.25, 2.18, 26.54], [3.77, 2.18, 24.74], [2.52, 0.0, 22.94], [1.22, 2.19, 21.11], [3.76, 2.18, 19.61], [5.02, 4.34, 31.69], [-0.02, 4.34, 30.3], [6.29, 2.18, 28.21], [5.03, 4.36, 26.54], [-0.01, 4.36, 24.74], [6.28, 2.17, 22.94], [-2.51, 4.37, 21.11], [-0.01, 4.36, 19.16], [1.24, 6.53, 31.69], [3.76, 6.53, 30.3], [2.51, 4.36, 28.21], [1.25, 6.54, 26.54], [3.77, 6.54, 24.74], [2.52, 4.35, 22.94], [1.25, 6.51, 21.11], [3.78, 6.54, 19.22]], "relaxed_positions_A": [[1.88, 1.09, 6.71], [3.77, 6.54, 8.42], [-0.01, 2.18, 10.13], [1.89, 1.09, 13.32], [3.78, 6.55, 14.94], [-0.02, 2.17, 16.72], [-0.01, 4.36, 6.71], [5.66, 3.26, 8.42], [-1.9, 5.46, 10.13], [-0.01, 4.37, 13.31], [-1.87, 3.29, 15.0], [-1.91, 5.47, 16.72], [5.67, 1.09, 6.71], [-0.01, 6.54, 8.42], [3.77, 2.18, 10.13], [5.65, 1.1, 13.32], [-0.0, 6.52, 15.01], [3.77, 2.19, 16.66], [3.78, 4.36, 6.71], [1.88, 3.26, 8.42], [1.88, 5.46, 10.13], [3.77, 4.35, 13.32], [1.85, 3.29, 15.0], [1.89, 5.46, 16.72], [1.24, 2.15, 31.73], [3.76, 2.15, 30.34], [-1.27, 6.54, 28.25], [1.25, 2.17, 26.58], [3.77, 2.17, 24.78], [2.51, -0.0, 22.95], [1.22, 2.2, 21.12], [3.77, 2.18, 19.66], [5.02, 4.34, 31.73], [-0.02, 4.34, 30.34], [6.29, 2.17, 28.25], [5.03, 4.35, 26.58], [-0.01, 4.35, 24.78], [6.28, 2.16, 22.96], [-2.5, 4.38, 21.12], [-0.01, 4.36, 19.18], [1.24, 6.52, 31.73], [3.76, 6.52, 30.34], [2.51, 4.36, 28.25], [1.25, 6.54, 26.58], [3.77, 6.54, 24.78], [2.52, 4.35, 22.95], [1.25, 6.5, 21.12], [3.78, 6.55, 19.23]], "largest_force_eV_per_A": 0.015}, "run_times": ["structure search with the learned potential PET-MAD and D3 (48 atoms): 62 s on 16 vCPUs (Intel Xeon).", "r²SCAN+rVV10 relaxation of a slab in our DFT code, 5 runs (24 to 48 atoms): 37 to 145 s each on 16 vCPUs (AMD EPYC, Intel Xeon).", "r²SCAN+rVV10 single point of a slab in our DFT code, 5 runs (24 to 48 atoms): 40 to 103 s each on 16 vCPUs (AMD EPYC, Intel Xeon)."]}